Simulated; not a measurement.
{"formula": "Li3ZnGa", "space_group": "P2_1/m", "property": "orbital make-up of the electronic states", "method": {"name": "r²SCAN, with Löwdin's projections of the states", "program": "our DFT code", "known_error": "In our tests on 61 crystals, our DFT code and VASP agreed within 0.05 eV on a centre and 1 point on a share nine times in ten, but another choice of orbitals often changes a share by 10 to 60% of itself, and typically moves a centre by 0.1 eV, or by 0.3 for an early metal's d and 0.7 for a metal's p."}, "notes": ["Our DFT code projects the states on free atoms' orbitals, made orthogonal by Löwdin's method, and our own script averages over energy, so counts and shares are approximate.", "A shell's centre is the mean energy of the middle 80% of its filled states, over all its element's atoms, and its marks are the means around their 10% and 90% points. Its count includes its share of the bonds, so a formally empty shell has one too.", "In our tests against measurement (in arXiv:1505.05245 and arXiv:2007.11150), r²SCAN put the d states of Zn and Cd 1.6 to 3.2 eV too high.", "Energies are from the Fermi level, and states are counted down to −17 eV. A shell may have gaps between its marks, so its centre is a mean and needn't be a level. Weight in a distant band can pull a mark far out, and the centre too.", "Densities of states are of both spins, and are converged to about 5%, except beside narrow peaks and in dips. Those at the Fermi level are averaged over about 0.1 eV, so beside a steep edge they take in its tail."], "caution": "Some of these results are doubtful; see the notes after them.", "values": {"filled_shells": {"Zn 3d": {"electrons_per_atom": 10.0, "centre_eV": -7.32, "lower_mark_eV": -7.6, "upper_mark_eV": -7.0}, "Ga 4s": {"electrons_per_atom": 1.3, "centre_eV": -6.31, "lower_mark_eV": -8.7, "upper_mark_eV": -2.3}, "Ga 4p": {"electrons_per_atom": 3.1, "centre_eV": -2.31, "lower_mark_eV": -5.9, "upper_mark_eV": -0.6}}, "states_at_the_fermi_level_per_eV_per_atom": 0.23, "mean_states_per_eV_per_atom_in_ranges_from_the_fermi_level": {"−1.5 to 0 eV": 0.3, "−0.3 to 0 eV": 0.24, "0 to 0.3 eV": 0.23, "0 to 1.5 eV": 0.19}, "shares_at_the_fermi_level_percent": {"Ga 4p": 36, "Ga 4s": 3, "the rest": 60}, "states_at_the_fermi_level_per_eV_per_atom_of_its_element": {"Zn 3d": 0.005, "Ga 4s": 0.037, "Ga 4p": 0.42}}, "structure": {"cell": {"a": 5.237, "b": 4.306, "c": 6.786, "beta": 102.9}, "sites": [["Li", "2e", 0.0564, 0.25, 0.347], ["Li", "2e", 0.2531, 0.25, 0.7586], ["Li", "2e", 0.4402, 0.25, 0.1572], ["Zn", "2e", 0.6289, 0.25, 0.559], ["Ga", "2e", 0.8576, 0.25, 0.944]], "relaxed_in": "r²SCAN", "starting_structure": "a calculated one from the Alexandria database"}, "ground_state": {"method": "r²SCAN", "program": "our DFT code", "energy_above_hull_meV_per_atom": 5, "magnetic_order": "none"}, "notes_on_the_results": {"notes": ["Within 1.5 eV of the Fermi level the density of states, per eV and atom and averaged over about 0.1 eV, is highest (0.40) at the lower end of that range. Within 1.5 eV of the Fermi level it is lowest (0.13) at the upper end of that range.", "The rest of the states lies in shells that aren't named, such as most elements' outer s, or in no orbital, as between the atoms. At the Fermi level it is so large that the named shells are a poor description. Most metals' empty p shells aren't projected on, so their neighbours' counts and shares take in part of that weight."]}, "run_times": {"this_property": ["Our DFT code, r²SCAN single point with density of states (10 atoms, 336 k-points, 1,950-point k-mesh for the density of states): 12 s on 16 vCPUs (AMD EPYC)."]}}